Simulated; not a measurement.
{"material": "amorphous SiO₂/largely crystalline HfO₂ with an oxide layer of 50% Ca and 50% Y", "family": "dipole layers between amorphous silica and largely crystalline hafnia", "design": {"dopant": "Ca", "codopant": "Y", "share": 50}, "added_cations_1e14_per_cm2": {"Ca": 3.63, "Y": 3.63}, "method": "Learned potentials made this structure. NEP89 quenched the two films, and PET-MAD relaxed them, and then, with every mass set to 25 u, melted the middle of the stack at 5000 K, held it at 3200 K for 4.5 ps, cooled it to 1400 K in 9 ps and then to 100 K, and relaxed it. r²SCAN at 500 eV (PAW, Γ point, dipole correction) then relaxed it for up to 12 steps, towards 0.12 eV/Å. Atoms tagged 0 stayed where the potentials put them, and those tagged 2 moved as one body. The undoped stacks' and crystalline oxides' values were calculated beforehand in the DFT code, with the same PAW files. A threshold shift is the vacuum step of a blank, which is the same stack with a layer of HfO₂, less this stack's.", "check_against_measurements": "This method missed its check: for six elements, differences between mean shifts were 0.32 V off, where 0.25 was allowed and predicting no change gives 0.44. That supports a large change's direction, and not its size. The other quantities are unchecked. No measured shift was compared for Ca. Measured with Y alone, in other stacks: −0.14 V for 0.1 nm of its oxide, and −0.22 V for 0.7 nm (Zheng et al., IEEE Transactions on Electron Devices, 2022).", "limits": "There is no silicon channel, gate metal or fixed charge, and the layer was put at the interface by hand. The potentials have no explicit long-range electrostatics. PET-MAD's energies favour large dipoles more than r²SCAN's do, so it probably exaggerates differences between layers. The slab's free faces can set its gap. The melt's height is fixed by an assumed volume for each oxide, which the added thickness mostly repeats.", "note": "This is one small glass. Its step scatters from glass to glass by 0.6 to 1.2 V, depending on the layer, so only the mean of many is a prediction. A state's shares are as the DFT code divides it among the atoms, and another division would give other shares.", "zero_of_the_shifts": "The blank only adds HfO₂ to HfO₂, which should shift nothing, yet its vacuum step lies 0.26 ± 0.05 V from that of the stack with no layer, for an unknown cause. So the zero of these shifts is unsure by about that much, and those from the blank were mostly more negative than the measured ones.", "threshold_shift_of_all_cells_V": {"mean": -0.735, "standard_error": 0.08, "cells": 128, "mean_from_the_stack_with_no_layer": -0.47}, "r2SCAN": {"vacuum_step_hafnia_less_silica_eV": -0.178, "slab_gap_eV": 2.779, "highest_filled_state_shares": {"O": 0.93, "Si": 0.01, "Hf": 0.01, "Y": 0.04, "Ca": 0.02}, "lowest_empty_state_shares": {"O": 0.54, "Si": 0.38, "Hf": 0.0, "Y": 0.0, "Ca": 0.08}, "threshold_shift_V": -2.207, "largest_force_left_eV_per_angstrom": 0.099, "dopants": {"Ca": {"effective_coordination_number": 4.16, "oxygen_bond_angstrom": 2.314, "share_of_its_oxygens_on_Si": 0.69, "share_of_its_oxygens_on_Hf": 0.31}, "Y": {"effective_coordination_number": 4.7, "oxygen_bond_angstrom": 2.214, "share_of_its_oxygens_on_Si": 0.44, "share_of_its_oxygens_on_Hf": 0.5}}, "Si_O_Si_bridges": 42, "oxygens_on_one_Si": 12, "O_O_bonds": 0}, "structure_from_the_learned_potentials": {"cell_angstrom": [10.5, 10.5, 29.0], "elements": "O Si Si Si O O O Si O O O Si Si O Si O Si Si Si O Si O O Si O O O Si Si O O O O O Si O O Si O O Si O O O O Si O O Si O O O O Si O Si O O O Si Si O O Si O O O O O O O O Hf O O Hf O O O O Hf O O Hf Hf O Hf O O O Hf O Hf O O O O O Hf O Hf O O O Hf O O Hf O O Hf Hf O O Hf O O O O Hf Hf O O O O Hf O Hf O O Hf O O O Hf O O O Hf O Hf O O Hf O Y O O O Ca Y O Ca Y Ca O O Ca O O O Y", "tags": "111000111110010001101110010110011100010110000011001010110000011100100001212122111212211222111112212121112212111121222211221111222212112222221121111111111111111111", "positions_angstrom": [[2.996, 9.757, 13.916], [2.771, 0.753, 13.316], [5.776, 5.851, 9.436], [1.159, 3.825, 6.028], [6.919, 7.622, 6.043], [6.469, 1.469, 6.265], [9.88, 4.549, 10.046], [8.452, 5.273, 10.562], [9.791, 2.491, 12.481], [7.579, 9.54, 10.652], [3.137, 7.508, 9.825], [8.874, 3.632, 6.353], [10.361, 4.846, 8.528], [4.694, 4.155, 14.042], [3.841, 4.795, 5.832], [1.033, 4.197, 7.614], [7.846, 0.888, 6.942], [7.332, 0.603, 10.102], [3.301, 9.063, 10.021], [4.77, 3.497, 5.432], [5.266, 6.795, 16.269], [10.26, 0.592, 10.66], [1.384, 1.175, 12.685], [8.081, 8.376, 6.927], [1.217, 0.791, 8.264], [4.117, 6.404, 12.633], [1.856, 8.238, 7.445], [3.786, 5.438, 13.89], [0.682, 10.365, 9.546], [8.982, 2.022, 6.647], [10.392, 9.069, 8.897], [7.155, 5.007, 9.6], [6.067, 7.176, 10.408], [9.872, 10.464, 17.993], [2.26, 1.358, 7.162], [3.602, 4.779, 7.431], [3.718, 9.927, 8.655], [8.231, 2.857, 12.259], [2.317, 4.683, 5.239], [7.852, 1.85, 11.002], [5.036, 0.268, 11.66], [7.567, 8.204, 8.487], [1.594, 2.268, 6.013], [10.159, 4.002, 5.402], [4.715, 6.122, 5.51], [6.066, 3.047, 6.316], [4.498, 4.664, 9.716], [5.716, 0.811, 10.298], [0.318, 7.854, 7.921], [0.245, 6.421, 8.694], [1.911, 9.797, 10.438], [8.157, 9.908, 6.386], [5.844, 0.028, 13.019], [4.162, 3.597, 8.373], [7.259, 2.762, 13.526], [7.482, 8.008, 10.084], [7.372, 3.883, 5.791], [3.384, 2.216, 7.974], [7.768, 0.681, 8.528], [3.17, 9.232, 7.279], [5.41, 7.195, 6.52], [3.114, 1.668, 14.626], [8.592, 6.914, 10.656], [10.318, 0.931, 12.313], [5.585, 6.609, 8.035], [2.811, 0.039, 6.385], [4.336, 9.344, 11.264], [9.612, 7.793, 6.8], [8.996, 4.578, 7.676], [4.389, 8.449, 6.588], [5.712, 3.369, 7.888], [2.18, 5.245, 14.02], [4.257, 10.491, 23.332], [0.528, 5.225, 16.322], [5.73, 10.492, 21.947], [3.352, 10.487, 19.67], [2.965, 8.748, 23.704], [8.25, 6.99, 21.753], [4.533, 0.042, 17.761], [4.418, 8.695, 19.616], [0.646, 1.765, 18.4], [8.253, 3.491, 21.754], [1.908, 1.756, 20.097], [4.258, 3.492, 23.335], [6.842, 5.244, 22.239], [1.861, 8.623, 20.067], [0.548, 5.176, 18.367], [5.725, 6.992, 21.945], [0.158, 1.741, 23.755], [0.158, 8.743, 23.758], [5.857, 1.756, 18.188], [7.115, 5.166, 20.121], [8.553, 3.439, 19.659], [7.125, 10.478, 18.046], [1.131, 8.856, 16.292], [3.004, 10.492, 21.746], [5.405, 8.74, 23.76], [4.034, 6.588, 15.171], [9.509, 3.491, 23.335], [1.977, 6.91, 17.995], [1.591, 5.246, 22.233], [1.944, 3.494, 18.16], [9.345, 2.63, 15.416], [9.621, 8.79, 19.898], [1.595, 1.743, 22.232], [0.474, 6.995, 21.942], [6.137, 2.011, 16.128], [6.845, 1.742, 22.24], [4.426, 1.689, 19.751], [1.864, 5.285, 20.071], [5.958, 8.825, 18.262], [8.551, 7.029, 19.654], [5.729, 3.492, 21.948], [9.595, 5.238, 19.858], [1.594, 8.744, 22.231], [0.478, 10.493, 21.941], [0.156, 5.243, 23.758], [5.403, 5.243, 23.761], [9.944, 7.035, 18.123], [3.296, 3.484, 19.618], [9.507, 6.992, 23.335], [8.256, 10.486, 21.754], [4.406, 5.302, 19.867], [7.074, 7.054, 18.293], [4.737, 3.529, 18.111], [8.494, 0.005, 19.61], [3.002, 3.494, 21.751], [9.512, 10.489, 23.334], [8.216, 5.244, 23.708], [8.218, 1.744, 23.71], [0.571, 8.746, 18.383], [2.962, 5.248, 23.704], [9.653, 1.683, 19.903], [7.095, 1.762, 19.983], [6.843, 8.742, 22.238], [2.998, 7.001, 21.749], [0.477, 3.494, 21.942], [2.966, 1.745, 23.703], [4.254, 6.994, 23.333], [5.406, 1.742, 23.761], [3.214, 6.951, 19.601], [1.061, 1.424, 16.4], [8.216, 8.741, 23.711], [5.935, 5.173, 18.483], [3.86, 1.299, 12.165], [1.702, 6.811, 15.76], [7.079, 8.846, 20.073], [8.173, 4.469, 11.916], [1.936, 10.443, 18.306], [2.796, 5.85, 11.012], [2.654, 0.022, 16.215], [4.606, 6.799, 17.783], [4.83, 8.457, 13.509], [7.628, 3.611, 15.764], [0.952, 3.319, 15.121], [9.649, 10.472, 13.362], [9.942, 3.429, 18.145], [9.575, 0.439, 15.572], [7.276, 3.549, 18.04], [6.242, 5.511, 16.29], [5.782, 8.307, 16.068], [5.295, 2.083, 14.15]]}, "structure_after_r2SCAN": {"cell_angstrom": [10.5, 10.5, 29.0], "elements": "O Si Si Si O O O Si O O O Si Si O Si O Si Si Si O Si O O Si O O O Si Si O O O O O Si O O Si O O Si O O O O Si O O Si O O O O Si O Si O O O Si Si O O Si O O O O O O O O Hf O O Hf O O O O Hf O O Hf Hf O Hf O O O Hf O Hf O O O O O Hf O Hf O O O Hf O O Hf O O Hf Hf O O Hf O O O O Hf Hf O O O O Hf O Hf O O Hf O O O Hf O O O Hf O Hf O O Hf O Y O O O Ca Y O Ca Y Ca O O Ca O O O Y", "tags": "111000111110010001101110010110011100010110000011001010110000011100100001212122111212211222111112212121112212111121222211221111222212112222221121111111111111111111", "positions_angstrom": [[2.917, 9.39, 13.632], [2.73, 0.446, 13.216], [5.734, 5.846, 9.45], [1.159, 3.825, 6.028], [6.919, 7.622, 6.043], [6.469, 1.469, 6.265], [9.871, 4.55, 10.036], [8.433, 5.249, 10.56], [9.752, 2.355, 12.509], [7.546, 9.533, 10.636], [3.132, 7.45, 9.752], [8.874, 3.632, 6.353], [10.361, 4.846, 8.528], [4.116, 3.783, 13.622], [3.841, 4.795, 5.832], [1.033, 4.197, 7.614], [7.846, 0.888, 6.942], [7.295, 0.592, 10.088], [3.309, 8.994, 9.98], [4.77, 3.497, 5.432], [5.01, 6.223, 15.995], [10.328, 0.656, 10.597], [1.26, 1.002, 12.889], [8.081, 8.376, 6.927], [1.217, 0.791, 8.264], [4.234, 6.263, 12.511], [1.856, 8.238, 7.445], [3.551, 5.248, 13.572], [0.713, 10.349, 9.529], [8.982, 2.022, 6.647], [10.392, 9.069, 8.897], [7.122, 4.996, 9.619], [6.062, 7.17, 10.408], [9.744, 9.906, 17.703], [2.26, 1.358, 7.162], [3.602, 4.779, 7.431], [3.718, 9.927, 8.655], [8.214, 2.809, 12.256], [2.317, 4.683, 5.239], [7.833, 1.833, 10.98], [4.962, 0.21, 11.571], [7.567, 8.204, 8.487], [1.594, 2.268, 6.013], [10.159, 4.002, 5.402], [4.715, 6.122, 5.51], [6.066, 3.047, 6.316], [4.477, 4.653, 9.702], [5.683, 0.822, 10.259], [0.318, 7.854, 7.921], [0.245, 6.421, 8.694], [1.923, 9.737, 10.419], [8.157, 9.908, 6.386], [5.754, 0.032, 12.945], [4.162, 3.597, 8.373], [7.234, 2.76, 13.516], [7.47, 7.996, 10.082], [7.372, 3.883, 5.791], [3.384, 2.216, 7.974], [7.768, 0.681, 8.528], [3.17, 9.232, 7.279], [5.41, 7.195, 6.52], [3.199, 1.193, 14.585], [8.577, 6.895, 10.663], [10.252, 0.788, 12.26], [5.585, 6.609, 8.035], [2.811, 0.039, 6.385], [4.413, 9.235, 11.152], [9.612, 7.793, 6.8], [8.996, 4.578, 7.676], [4.389, 8.449, 6.588], [5.712, 3.369, 7.888], [1.934, 5.374, 13.315], [4.131, 9.921, 23.022], [0.328, 4.597, 15.921], [5.604, 9.922, 21.638], [3.228, 9.938, 19.384], [2.839, 8.179, 23.395], [8.124, 6.42, 21.443], [4.416, -0.517, 17.481], [4.275, 8.145, 19.353], [0.508, 1.187, 18.083], [8.127, 2.921, 21.444], [1.772, 1.192, 19.768], [4.131, 2.922, 23.025], [6.715, 4.674, 21.929], [1.709, 8.022, 19.758], [0.41, 4.612, 18.014], [5.598, 6.423, 21.635], [0.032, 1.171, 23.446], [0.032, 8.173, 23.448], [5.751, 1.201, 17.926], [6.995, 4.66, 19.816], [8.437, 2.888, 19.386], [6.985, 9.896, 17.765], [0.884, 8.369, 15.95], [2.878, 9.923, 21.437], [5.279, 8.17, 23.45], [3.644, 6.016, 15.076], [9.383, 2.921, 23.026], [1.808, 6.358, 17.626], [1.465, 4.676, 21.923], [1.762, 2.935, 17.845], [9.347, 1.793, 15.174], [9.483, 8.208, 19.575], [1.468, 1.174, 21.922], [0.347, 6.425, 21.632], [6.192, 1.582, 15.948], [6.718, 1.172, 21.93], [4.292, 1.138, 19.471], [1.72, 4.728, 19.728], [5.808, 8.245, 18.006], [8.4, 6.447, 19.329], [5.603, 2.923, 21.638], [9.494, 4.668, 19.517], [1.468, 8.174, 21.921], [0.352, 9.923, 21.632], [0.03, 4.673, 23.448], [5.277, 4.673, 23.451], [9.784, 6.462, 17.762], [3.142, 2.926, 19.305], [9.381, 6.422, 23.025], [8.129, 9.916, 21.445], [4.253, 4.742, 19.564], [6.948, 6.488, 17.938], [4.572, 2.956, 17.812], [8.363, -0.56, 19.305], [2.876, 2.924, 21.441], [9.386, 9.92, 23.024], [8.09, 4.674, 23.399], [8.092, 1.174, 23.4], [0.423, 8.172, 18.092], [2.836, 4.678, 23.394], [9.532, 1.136, 19.582], [6.98, 1.185, 19.691], [6.717, 8.172, 21.928], [2.872, 6.432, 21.439], [0.351, 2.924, 21.633], [2.84, 1.175, 23.394], [4.128, 6.424, 23.023], [5.28, 1.172, 23.451], [3.043, 6.394, 19.279], [1.042, 0.812, 16.131], [8.09, 8.172, 23.401], [5.761, 4.618, 18.194], [3.65, 1.087, 11.987], [1.336, 6.331, 15.357], [6.949, 8.253, 19.761], [8.217, 4.424, 11.912], [1.804, 9.838, 18.025], [2.58, 5.874, 11.033], [2.618, -0.575, 15.971], [4.464, 6.324, 17.549], [4.933, 8.268, 13.348], [7.929, 3.038, 15.768], [0.879, 2.622, 14.84], [9.524, 10.131, 13.018], [9.727, 2.865, 17.739], [9.651, -0.348, 15.292], [7.109, 3.028, 17.859], [5.945, 4.909, 15.998], [5.537, 7.721, 15.682], [5.235, 2.005, 14.108]]}, "run_times": ["melt and quench of 2 cells with the learned potential PET-MAD, 64 runs (162 atoms): 2,284 to 5,014 s each on 4 vCPUs (AMD EPYC, Intel Xeon).", "r²SCAN relaxation, 128 runs (162 atoms): 101 to 951 s each on 16 vCPUs (AMD EPYC, Intel Xeon).", "HSE06 single point, 4 runs (162 atoms): 421 to 576 s each on 16 vCPUs (AMD EPYC)."]}